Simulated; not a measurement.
{"step": "Mo(NH3)(PF3)5* → Mo(PF3)5* + NH3*", "face": "β-Mo₂N(001)", "about": "Part of a network of reactions for the thermal atomic layer deposition of Mo2N on itself. The slab was cut from the crystal at rev-vdW-DF2's lattice (a = 4.244, c = 7.987 Å), and is 10.3 Å thick, with its lowest 67% of atoms held and Mo and N outermost. In rev-vdW-DF2 it had the lowest surface energy of 12 endings with the film's own formula, of 8 low-index faces that aren't polar, each in its smallest cell. In rev-vdW-DF2's tests of this slab with Cl, CO and an adatom, a finer k-mesh than the energies' moved an energy of adsorption by up to 0.03 eV (1.3%), a wider cell (where the site was the same) by 0.01 eV (0.4%), and more held layers by 0.01 eV (0.6%), where the percentages are of those energies' mean size. In rev-vdW-DF2 3.5% of the bulk crystal's phonon modes are imaginary, down to 125i cm⁻¹, so it may distort, though this slab didn't. By that functional's static energies this ending would take up more N wherever the film is stable, so a lone fragment here binds to a face that would probably be partly covered. Vibrations are taken on a rigid slab, so by the reduced mass the stretch of a bond to one of its N, other than H's, can be a quarter or more too low. The film is taken to be this form of the crystal, though it may grow in another, or be amorphous.", "method": "Plane-wave PAW DFT in our DFT code. rev-vdW-DF2 made the structures and vibrations, from starts that learned potentials proposed, and r²SCAN+rVV10, optB88-vdW and RPBE are single points on those structures. optB88-vdW is close kin to rev-vdW-DF2, so their agreement shows little, and RPBE has no dispersion, so it binds large fragments too weakly. A star marks what is adsorbed. Each fragment is alone in its cell on a clean face, where a film that grows is crowded and rough. Energies are electronic, with no zero-point energy unless they say so. The slab is Mo108N54, with its lowest 108 atoms held, in a cell of 1.62 nm² by 30 Å, with a dipole correction. Its k-mesh is 2×2 shifted for structures and 2×2 shifted for energies, which are extrapolated from a Gaussian smearing of 0.2 eV. Each energy had a search for lower electronic states. rev-vdW-DF2's also tested for a magnet, and the other methods have spin only where it found one. Wavenumbers are with the slab held still, so by the reduced mass the stretch of a bond to one of its atoms is too low, by up to about half where that atom is much the lighter. Reactants and products are each at their lowest found, and apart, from runs that aren't among those timed here. Atoms count as bonded within 1.22 times the sum of their covalent radii plus 0.1 Å, and hollows of different stacking aren't told apart.", "search": "The learned potential PET-MAD began 18 scans and 40 guesses with the bonds half made, and refined the lowest, which it also tried at 24 other places. Another learned potential climbed from 32 copies of the lowest tops. DFT tried 3 of the lowest paths, and a lower one may exist. Moves between sites and conformers are taken to be faster than the step. One calculator jumped between all these structures, which is the likely cause of any warning on its trajectory's energy.", "known_errors": ["Against 15 barriers of small molecules on Ru, Rh, Ir and NiAl, derived from measurements (three are those of functionals that match molecular beams, one of them RPBE), the mean absolute error was 0.41 eV (46% of the mean size) in rev-vdW-DF2, 0.50 (55%) in r²SCAN+rVV10, 0.35 (39%) in optB88-vdW and 0.16 (18%) in RPBE. On average rev-vdW-DF2 put the 7 from the gas 0.56 eV (77%) too low, the 5 splittings on the surface 0.29 eV (31%) too low and the 3 recombinations 0.28 eV (22%) too high. In rev-vdW-DF2, 29 differences between them of over 0.2 eV (0.87 on average) were 58% off, and 86% had the right sign. So rev-vdW-DF2 missed our pass mark (0.2 eV and 25%, with differences under 50% off and 85% right in sign). RPBE met it. Trends between faces are barely tested. No measured case had a halogen, a precursor or a large ligand, or was on Mo or a silicide.", "In all 26 whole reactions that were checked against tabulated enthalpies (of metal halides, carbonyls and RuO₄), all four methods put the way from the gaseous precursor to the film too far uphill, by a mean 1.6 to 1.9 eV a molecule (47% to 57% of the mean size). Their spread doesn't show this error, and how it's shared among the steps is unknown.", "A random 162 steps were searched again on PET-MAD alone, about three times as hard and from another seed. In rev-vdW-DF2 its top was over 0.1 eV lower (about 14% of a typical barrier) in 24, and that much higher in 11. Only 10 of the lower ones were converged saddles that lead to the products, and those were at most 0.5 eV lower.", "As a test of the program alone, VASP made r²SCAN+rVV10 single points on the same structures for 1099 steps of smaller fragments without spin. Its barriers differed from our DFT code's by a mean 0.004 eV (0.6% of their mean size), and by at most 0.03."], "outcome": "On the lowest proposed path DFT couldn't converge this step's saddle, so the barrier is only an estimate, which may be too high or too low. The top is no stationary point: DFT relaxed it with its reacting coordinates held where PET-MAD's path was highest, and with springs on any other bond within the adsorbate that was about to part. Its distances from the slab were held too, as a first relaxation slid away from that point or was otherwise unsound. ", "reaction_energy_eV": {"rev-vdW-DF2": -2.04, "r²SCAN+rVV10": -2.46, "optB88-vdW": -2.04, "RPBE": -0.67, "range": "1.79 eV, 99% of their mean size (0.42 eV without RPBE)", "signs": "agree"}, "in_rev-vdW-DF2": {"apart": {"Mo(NH3)(PF3)5*": "F to 1 Mo (×2)", "Mo(PF3)5*": "Mo to 2 Mo; F to 1 Mo (×4)", "NH3*": "N to 1 Mo"}, "at_the_top": {"bonds_to_the_slab_Å": {"Mo1–Mo(s)": [3.34], "F6–Mo(s)": [2.44], "F16–Mo(s)": [2.47], "F17–Mo(s)": [2.51], "F18–Mo(s)": [2.31], "P19–Mo(s)": [2.39, 2.95, 2.99], "F20–Mo(s)": [2.09], "F21–Mo(s)": [2.17]}, "own_bonds_Å": {"Mo1–P3": 2.34, "F2–P3": 1.6, "P3–F4": 1.58, "P3–F5": 1.58, "Mo1–P7": 2.32, "F6–P7": 1.68, "P7–F8": 1.6, "P7–F9": 1.58, "Mo1–P11": 2.28, "F10–P11": 1.58, "P11–F12": 1.58, "P11–F13": 1.58, "Mo1–P15": 2.35, "F14–P15": 1.58, "P15–F16": 1.64, "P15–F17": 1.67, "Mo1–P19": 2.52, "F18–P19": 1.72, "P19–F20": 1.99, "P19–F21": 1.83}, "bader_charge_e": -1.55, "bader_charges_e": {"Mo1": 0.65, "F2": -0.8, "P3": 2.22, "F4": -0.79, "F5": -0.79, "F6": -0.81, "P7": 2.07, "F8": -0.8, "F9": -0.79, "F10": -0.79, "P11": 2.23, "F12": -0.79, "F13": -0.8, "F14": -0.78, "P15": 2.04, "F16": -0.8, "F17": -0.82, "F18": -0.77, "P19": 0.96, "F20": -0.7, "F21": -0.73, "N22": -1.15}, "work_function_eV": {"clean": 4.16, "with_it": 4.7}, "d_band_centre_of_the_bonded_atoms_when_clean_eV": -0.3, "largest_move_of_a_slab_atom_Å": 0.15, "wavenumbers_cm-1": "311i 11i 21 31 33 42 51 61 65 77 81 85 90 101 116 129 137 148 175 184 186 192 197 198 208 209 211 214 216 221 225 249 255 286 295 310 319 325 335 344 346 361 364 366 370 375 382 399 411 431 464 477 486 496 514 533 546 588 624 630 671 754 768 795 801 809 818 824 841 866 1461 1513 2930 3426 3532", "structure_Å": "Mo1 0.00 0.00 3.15; F2 -0.85 -2.92 4.74; P3 -0.27 -1.45 4.97; F4 -1.27 -1.05 6.12; F5 0.94 -1.85 5.91; F6 2.70 -1.70 2.05; P7 2.28 -0.44 3.08; F8 3.49 0.48 2.61; F9 3.05 -1.08 4.30; F10 -1.09 2.63 4.95; P11 0.15 1.68 4.69; F12 1.25 2.81 4.58; F13 0.46 1.32 6.19; F14 -3.26 -0.69 4.12; P15 -2.32 -0.31 2.91; F16 -3.53 0.48 2.14; F17 -2.63 -1.71 2.07; F18 0.06 3.75 1.90; P19 0.13 2.04 1.67; F20 -1.82 2.40 1.72; F21 1.92 2.40 1.81; N22 0.06 -2.53 2.11; H23 0.90 -3.04 2.39; H24 0.11 -2.00 1.21; H25 -0.82 -3.01 2.32; Mo(s) 0.14 0.49 -0.15; Mo(s) 2.29 -1.73 -0.35; Mo(s) -4.16 0.40 -0.25; Mo(s) -2.04 -1.74 -0.37; Mo(s) 0.12 4.61 -0.24; Mo(s) 2.25 2.51 -0.33; Mo(s) -2.01 2.51 -0.36"}}, "notes": ["Whatever has over nine atoms other than H is in a wider cell than the rest. Each energy is taken against its own cell's clean slab.", "Another path has a saddle in rev-vdW-DF2, at +0.71 eV from this top.", "In rev-vdW-DF2, r²SCAN+rVV10, optB88-vdW the top lies below the reactants or the products, so the barrier is at least the rise to the higher of those."], "doubts": ["Some of these results are doubtful; see the notes after them."], "notes_on_the_results": {"doubts": ["NH3* had the program's warning on its electronic state: density in vacuum."]}, "run_times": ["a search for a fragment's poses with the learned potential PET-MAD (187 atoms): 3,030 s on 16 vCPUs (Intel Xeon).", "a search for a step's saddles with the learned potential PET-MAD (187 atoms): 6,310 s on 16 vCPUs (AMD EPYC).", "rev-vdW-DF2 search for a saddle and its ends in our DFT code, with the learned potential PET-MAD choosing the steps, 3 runs (187 atoms): 1,837 to 7,497 s each on 16 vCPUs (AMD EPYC).", "rev-vdW-DF2 relaxation of a slab in our DFT code (162 atoms): 446 s on 16 vCPUs (Intel Xeon).", "rev-vdW-DF2 single point on a slab in our DFT code, with a search for lower electronic states, 3 runs (162 to 187 atoms): 199 to 964 s each on 16 vCPUs (AMD EPYC, Intel Xeon).", "r²SCAN+rVV10 single point on a slab in our DFT code, with a search for lower electronic states, 2 runs (162 to 187 atoms): 387 to 519 s each on 16 vCPUs (AMD EPYC, Intel Xeon).", "optB88-vdW single point on a slab in our DFT code, with a search for lower electronic states, 2 runs (162 to 187 atoms): 121 to 160 s each on 16 vCPUs (AMD EPYC).", "RPBE single point on a slab in our DFT code, with a search for lower electronic states, 2 runs (162 to 187 atoms): 101 to 165 s each on 16 vCPUs (Intel Xeon).", "searches for saddles and their ends with a learned potential, and not DFT (187 atoms): 40 s on one shared H100.", "rev-vdW-DF2 relaxation of a held top in our DFT code, with the learned potential PET-MAD choosing the steps (187 atoms): 330 s on 16 vCPUs (AMD EPYC).", "rev-vdW-DF2 force constants of an adsorbate by finite differences in our DFT code, 5 runs (187 atoms): 1,728 to 7,932 s each on 16 vCPUs (AMD EPYC, Intel Xeon)."]}